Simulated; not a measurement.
{"formula": "SrMgSF2", "space_group": "P4mm", "property": "piezoelectric response", "method": {"name": "r²SCAN, from the Berry phases and stresses of strained cells, the Born charges and the vibrations at Γ, at 0 K", "program": "dft", "known_error": "In our tests of r²SCAN on three crystals like wurtzite, d₃₃ was 2 to 20% from the measured one, and a soft crystal's coefficients, or those whose electrons' and atoms' parts largely cancel, can be much further off."}, "notes": ["The coefficients are the independent ones of one domain, in Voigt's notation, with x along a and y in the plane of a and b. e is for a held strain, and d for a free crystal. Both change sign in the inverted crystal.", "The remaining notes are on the crystal's structure and ground state.", "The gap in r²SCAN is typically 20 to 30% too narrow, by our tests."], "structure": {"cell": {"a": 3.948, "c": 5.602}, "sites": [["Sr", "1a", 0, 0, 0], ["Mg", "1b", 0.5, 0.5, 0.4005], ["S", "1b", 0.5, 0.5, 0.8298], ["F", "2c", 0.5, 0, 0.3096]], "relaxed_in": "r²SCAN", "starting_structure": "a calculated one from the Alexandria database"}, "values": {"largest_longitudinal_e_C_per_m2": 1.14, "largest_longitudinal_d_pC_per_N": 47.8, "largest_shear_d_pC_per_N": 49.6, "size_of_hydrostatic_d_pC_per_N": 16.5, "largest_longitudinal_g_mV_m_per_N": 364, "largest_thickness_coupling_k2_percent": 23.9, "largest_shear_thickness_coupling_k2_percent": 26.7, "largest_clamped_film_e31f_C_per_m2": 1.39, "largest_harvesting_figure_GPa": 19.6, "e_C_per_m2": {"e15": -0.11, "e31": -0.23, "e33": 1.14}, "d_pC_per_N": {"d15": -4.2, "d31": -15.6, "d33": 47.8}, "elastic_constants_GPa": {"C11": 134, "C12": 46.4, "C13": 54.4, "C33": 59.4, "C44": 25.3, "C66": 58.4}}, "ground_state": {"method": "r²SCAN", "program": "dft", "energy_above_hull_meV_per_atom": 78, "magnetic_order": "none"}, "notes_on_the_results": {"notes": ["The longitudinal e is largest in size along c, at +1.14 C/m². Of that, −0.18 comes from the electrons with the atoms held, and +1.32 from the atoms' shifts.", "A plate's most nearly longitudinal thickness vibration has a coupling k² of up to 23.9%, with the plate's normal along c. Along it, the static permittivity with the cell held is 7.9, and the stiffness against stretching is 59 GPa. A shear thickness vibration's k² is up to 26.7%, with the normal along (x, y, z) = (0.54, 0.00, 0.84). Its motion is along (x, y, z) = (0.71, 0.00, −0.70), with an e of 0.65 C/m² in size and a stiffness at zero field of 17.2 GPa. The static permittivity along that normal is 7.7.", "In a film that its substrate holds in the plane, the transverse coefficient e₃₁,f, which is the charge on its faces for a stretch in the plane, is up to 1.39 C/m² in size, with the film's normal along (x, y, z) = (0.26, 0.26, 0.93). With that normal, e₃₁,f is −1.39 C/m² for a stretch along (x, y, z) = (0.71, −0.71, 0.00), against −0.58 for one across that. Of the −1.39, +0.28 comes from the electrons with the atoms held, and −1.67 from the atoms' shifts. The harvesting figure e₃₁,f²/ε is up to 19.6 GPa, with the normal along (x, y, z) = (0.24, 0.24, 0.94), where the film's relative permittivity is 11.1.", "In size, the largest longitudinal d is 47.8 pC/N, along c. The largest voltage coefficient g of a plate with electrodes on its faces, which is d over the free crystal's permittivity, both along its normal, is 364 mV m/N, along c. The largest shear coefficient of any cut is 49.6 pC/N in size, with the field along any direction 35° from c, and the shear in a plane that contains the field. The hydrostatic coefficient, which is the polarisation that an equal pressure on all sides gives, is 16.5 pC/N in size. For a field along the polar axis, in whichever sense gives the larger result, the least of the three principal strain coefficients is −15.6 pC/N."]}, "run_times": {"this_property": ["r²SCAN DFPT Γ-point phonons, permittivity and Born charges with their ground state (5 atoms, 96 k-points, further k-points of its own for the field's response): 35 s on 4 vCPUs (Intel Xeon).", "r²SCAN single point with Berry-phase polarisation, 5 runs (5 atoms, 245 k-points): 9 to 15 s each on 4 vCPUs (Intel Xeon), summing to 60 s.", "Together these used 6.3 vCPU-minutes."]}}